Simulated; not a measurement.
{"formula": "CdS", "space_group": "F-43m", "property": "point defect", "of": {"defect": "interstitial Fe"}, "method": {"name": "HSE06 supercell at one k-point, with the atoms relaxed from where r²SCAN left them after a search in PBEsol, and corrected for its size, with r²SCAN's changes of energy in a larger supercell of 128 atoms", "program": "VASP 6.6.1, with our DFT code for the band gap and the permittivities, and pydefect 0.10.1 for the correction", "known_error": "Twelve levels of V to Ni in five semiconductors, none an oxide or halide, lay 0.2 eV too near the valence band on average and up to 0.75; those tests had no larger supercell and no relaxation in the hybrid. This method failed a later check on impurities of many sorts, though it would have passed without the cases in Ge. It missed 11 of 52 measured levels, and we allowed at most a fifth. With each missed one put at a band edge, it was off by 17% of the gap on average, and a guess of mid-gap by 24%. That leaves out 54 more, which it hadn't settled or hadn't been run for. Of the 33 in hosts other than Ge it missed 2, and was off by 9%, against that guess's 24%."}, "notes": ["Where Fe has a partly filled d or f shell, its levels are less sure, since its starting structures and spins come from semilocal functionals, and a hybrid too can misplace such a shell.", "Only its likeliest places were calculated, so a lower one may have been missed. Only the nearest neighbours are listed, so longer bonds may be left out.", "The remaining notes are on the crystal's structure and ground state.", "The gap in r²SCAN is typically 20 to 30% too narrow, by our tests."], "caution": "Some of these results are doubtful; see the notes after them.", "structure": {"cell": {"a": 5.878}, "sites": [["Cd", "4a", 0, 0, 0], ["S", "4c", 0.25, 0.25, 0.25]], "relaxed_in": "r²SCAN", "starting_structure": "a measured one from the Crystallography Open Database"}, "values": {"host_band_gap_eV": 2.11, "stable_charges": [2, 1, 0], "further_charges_may_be_stable": true, "transition_levels": [{"charges": "+2/+1", "above_valence_band_eV": 1.77, "below_conduction_band_eV": 0.34}, {"charges": "+1/0", "above_valence_band_eV": null, "below_conduction_band_eV": null}]}, "ground_state": {"method": "r²SCAN", "program": "our DFT code", "energy_above_hull_meV_per_atom": 0, "magnetic_order": "none"}, "notes_on_the_results": {"notes": ["Charges from +4 to 0 were calculated, in a supercell of 54 atoms whose images lie 12.5 Å apart. There, at one mean-value k-point, away from Γ, VASP relaxed 33 defect structures with PBEsol, and then, with r²SCAN, the best at each charge that the defect held. A relaxation stops, often at its first step in the second functional, once it is predicted to gain under 4 meV more in the first or 8 meV in the second, and that gain is counted. One that runs out of steps may have up to 50 meV left. The size correction (after Kumagai and Oba) uses a static permittivity of 9.1.", "VASP then relaxed the perfect cell and four of the defect's structures in HSE06, on the same lattice. The perfect cell's atoms hardly moved. The valence-band top is the perfect cell's highest level, moved by r²SCAN's step from its k-point to the true top, and the gap of 2.1 eV is HSE06's by our DFT code.", "With r²SCAN, VASP also relaxed the states that are stable or nearly so in a larger supercell, of 128 atoms whose images lie 16.6 Å apart, and corrected them likewise. That changed their energies by −0.14 eV at +3, −0.06 eV at +2 and −0.06 eV at +1. HSE06 wasn't run in that cell, and its energies at those charges are given the same changes.", "As the Fermi level rises through the gap, the defect's charge goes from +2 to +1, then 0. (+2/+1) lies 1.77 eV above the valence-band top and 0.34 eV below the conduction-band bottom. (+1/0) isn't settled: at a charge of 0, a further electron may well be held like the one before it, but this method can't show by how much. It isn't known whether the defect can turn negative.", "Counting from the valence-band top, the study from r²SCAN's energies, in the same gap, has (+3/+2) at 0.35 eV; (+2/+1) at 1.49 eV; (+1/0) not settled.", "At a charge of +2, with four unpaired electrons and 94% of the atoms' spin on one Fe, it has 4 S at 2.42 Å. At a charge of +1, with three unpaired electrons and 97% of the atoms' spin on one Fe, it has 3 S at 2.29 to 2.77 Å and 1 Cd at 2.62 Å.", "In HSE06 some of the charge is in a band at a charge of 0, so that state is left out.", "The defect's own relaxation in HSE06 gained 0.00 eV at +3, 0.01 eV at +2 and 0.07 eV at +1.", "No figures are given for its capture of a hole at a charge of +1, since this study doesn't settle them.", "These further numbers aren't settled. A state at a charge of 0 isn't counted, since some of the charge is in a band. If it is counted, then by HSE06's own states, at +3, +2, +1 and 0, (+1/0) lies 0.73 eV inside the conduction band. The energy of so spread an electron depends on the cell. At its one k-point, the perfect crystal's lowest empty level lies 0.95 eV above the conduction-band bottom, and the electron gains up to 0.10 eV by exchange with itself.", "Another form of this crystal is 3 meV per atom lower, so this one may be unstable to a distortion that this supercell can't hold.", "The functionals r²SCAN and HSE06 agree that this defect can turn positive (a donor level), but not on its charges: in r²SCAN it is stable at a charge of +3, +2, +1 and 0; in HSE06 at +2, +1 and 0. A level counts here however deep it is, and needn't dope the crystal. Further charges may be stable in each. The defect has no settled list of charges in DD-RSH-CAM. The one level that can be compared is (+2/+1): r²SCAN and HSE06 put it 71% and 84% of the way up their gaps, and differ by 13% of the gap. Levels that aren't settled in r²SCAN, HSE06 or DD-RSH-CAM are left out of this comparison, and the functionals may differ more on those. These results aren't independent: each hybrid starts from r²SCAN's structures and spins and tries no other charge, and r²SCAN takes HSE06's band edges.", "At least one of VASP's SCFs in the hybrid diverged. Our script discards such an SCF and tries again, with gentler mixing or else by direct minimisation (ALGO = All), which the inputs here may not show. A retry can fail too, or end in an electronic state that isn't the lowest."]}, "run_times": {"this_property": ["Our DFT code, r²SCAN single point (2 atoms, 6×6×6 k-mesh): 3 s on 4 vCPUs (AMD EPYC).", "Our DFT code, HSE06 single point (2 atoms, 6×6×6 k-mesh): 4 s on 16 vCPUs (AMD EPYC).", "Our DFT code, r²SCAN single point with band energies (2 atoms, 7×7×7 k-mesh, bands at 4 k-points): 4 s on 4 vCPUs (AMD EPYC).", "Our DFT code, r²SCAN DFPT Γ-point phonons, permittivity and Born charges with their ground state (2 atoms, 7×7×7 k-mesh, 9×9×9 k-mesh for the density and further k-points of its own for the field's response): 11 s on 4 vCPUs (AMD EPYC).", "pydefect, finite-size charge corrections, 40 runs: 1 to 4 s each on 4 vCPUs, summing to 1.7 min.", "Its runs, timed or not, include those on the perfect crystal, and the semilocal search for the defect's structures."]}}